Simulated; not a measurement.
{"formula": "Cd3BeTe4", "space_group": "P-43m", "property": "point defect", "of": {"defect": "I on Te's site"}, "method": {"name": "r²SCAN+rVV10 supercell at one k-point, searched from several starting structures in PBEsol, corrected for its size, and set against HSE06's band edges", "program": "VASP 6.6.1, with our DFT code for the band edges and the permittivity, and pydefect 0.10.1 for the correction"}, "notes": ["Charges from +1 to −1 were calculated, in a supercell of 48 atoms whose images lie 10.9 Å apart. There, at one mean-value k-point, away from Γ, VASP relaxed twelve defect structures with PBEsol, and then, with r²SCAN+rVV10, the best at each charge that the defect held. A relaxation stops, often at its first step in the second functional, once it is predicted to gain under 4 meV more in the first or 8 meV in the second, and that gain is counted. One that runs out of steps may have up to 50 meV left. The size correction (after Kumagai and Oba) uses a static permittivity of 10.2.", "Only the nearest neighbours are listed, so longer bonds may be left out.", "The remaining notes are on the crystal's structure and ground state.", "The gap in r²SCAN+rVV10 is typically 20 to 30% too narrow, by our tests.", "With spin–orbit coupling a gap in r²SCAN+rVV10 is usually too narrow, so it needn't be nearer the real one than the gap without."], "values": {"host_band_gap_eV": 2.1, "stable_charges": [1, -1], "transition_levels": [{"charges": "+1/-1", "above_valence_band_eV": 1.91, "below_conduction_band_eV": 0.19}], "formation_energy_with_fermi_level_at_valence_band_top_eV": {"+1": -0.52, "-1": 3.3}, "formation_energy_with_fermi_level_in_mid_gap_eV": 0.53, "growth_for_these_energies": {"favours_the_defect": "most", "chemical_potentials_from_elements_at_0_K_eV": {"I": -1.06, "Te": -0.92}, "in_equilibrium_with": ["the phases into which the crystal would decompose, in its place", "elemental Be", "I₂ gas at 1000 K and 1 bar", "solid BeTe from the Materials Project"]}}, "structure": {"cell": {"a": 6.294}, "sites": [["Cd", "3c", 0, 0.5, 0.5], ["Be", "1a", 0, 0, 0], ["Te", "4e", 0.2278, 0.2278, 0.2278]], "relaxed_in": "r²SCAN+rVV10", "starting_structure": "a calculated one, made by putting other elements into a structure from the Materials Project or the Crystallography Open Database and relaxing it with the learned potential PET-OMat"}, "ground_state": {"method": "r²SCAN+rVV10", "program": "our DFT code", "energy_above_hull_meV_per_atom": 30, "magnetic_order": "none"}, "notes_on_the_results": {"notes": ["Aligned by the mean electrostatic potential, HSE06's valence-band top lies 0.22 eV below r²SCAN+rVV10's, and its conduction-band bottom 0.16 eV above r²SCAN+rVV10's, whose gap is 1.71 eV with the supercell's settings. These values leave out spin–orbit coupling, which narrows the ground state's gap by 0.26 eV. Unless it is said below, a deep level stays put while those edges move, so its depth changes by that edge's shift.", "The level (+1/−1) takes more than one electron at once (negative U), and there the charge 0 lies 0.17 eV higher by a hydrogen-like estimate.", "At a charge of +1, it has 1 Be at 2.60 Å and 3 Cd at 3.07 Å, where Te had 1 Be at 2.48 Å and 3 Cd at 2.82 Å. At a charge of −1, it has 1 Be at 2.38 Å and 3 Cd at 2.95 to 3.31 Å, where Te had 1 Be at 2.48 Å and 3 Cd at 2.82 Å, and lies 0.7 Å off the site, and one Cd atom has moved 1.4 Å off its site.", "These energies put the crystal 30 meV per atom above its competing phases of other formulas, which is within the functional's error, so it is taken as level with them, which narrows the chemical potentials' range or fixes them.", "I₂ is taken as no richer than at 1000 K and 1 bar, and all else is at 0 K. With the Fermi level less than 0.52 eV above the valence-band top its energy is below zero, so it would form until it had pushed the Fermi level back."], "on_the_method": {"known_error": "Twenty donors' levels were 0.15 eV from measured ones on average, but the seven deeper than 0.1 eV were 0.4 off and the worst 1.4; formation energies were 0.5 eV off for Schottky and Frenkel pairs, nearly all in halides, and a like calculation of neutral oxygen vacancies was 0.8 eV off."}}, "run_times": {"this_property": ["Our DFT code, r²SCAN single point, 2 runs (8 atoms): 6 s (54 k-points) and 12 s (256 k-points) on 4 vCPUs (AMD EPYC).", "Our DFT code, r²SCAN single point with band energies, 2 runs (8 atoms, 54 k-points): 6 s (bands at 8 k-points) and 7 s (bands at 19 k-points) on 4 vCPUs (AMD EPYC).", "Our DFT code, HSE06 single point with band energies (8 atoms, 54 k-points, bands at 2 k-points): 37 s on 16 vCPUs (AMD EPYC).", "Our DFT code, r²SCAN single point with band energies (8 atoms, 5×5×5 k-mesh, bands at 4 k-points): 9 s on 4 vCPUs (AMD EPYC).", "Our DFT code, r²SCAN DFPT Γ-point phonons, permittivity and Born charges with their ground state (8 atoms, 54 k-points, 6×6×6 k-mesh for the density and further k-points of its own for the field's response): 1.8 min on 4 vCPUs (AMD EPYC).", "pydefect, finite-size charge corrections, 12 runs: 2 to 4 s each on 4 vCPUs (AMD EPYC), summing to 35 s.", "Its runs, timed or not, include those on the perfect crystal, and any on an element, but not those behind its hull of competing phases."]}}